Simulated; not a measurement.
{"formula": "NaCrGeSe3", "space_group": "P2_1/m", "property": "magnetocrystalline anisotropy and orbital moments", "method": {"name": "r²SCAN with spin–orbit coupling, in the projected form, by second variation", "program": "dft", "known_error": "On insulators with first-row d³ or high-spin d⁵ ions in our tests, it missed the measured anisotropy by up to 0.35 meV per magnetic atom. On eight of those in the DFT code, second variation missed by up to 0.13 meV, which was half of that crystal's measured value, and gave the wrong sign for one with a tiny anisotropy. r²SCAN has no unique form for spins that can tilt. On 60 random magnets with small cells, in the DFT code but with older PAW data and coarser k-meshes, the spin–orbit part in its multicollinear form, which we trust less, differed from the projected form's by a median of 21%, and had the other sign for 6. In the projected form, second variation came within 10% of self-consistent runs for 56 of the 58 of those that had both."}, "notes": ["These values belong to the calculated collinear order, which may well not be the real one, and another order would have others.", "The anisotropy is for 0 K, and includes the dipolar energy. We haven't tested the orbital moments against measurements.", "An element's sites are numbered as they come in the structure.", "The remaining notes are on the crystal's structure and ground state.", "Without a U, the gap in r²SCAN+rVV10 of a compound with moments on an open d shell can be several times too narrow.", "r²SCAN+rVV10 can choose the wrong magnetic order, or give one to a crystal that really has none."], "caution": "Some of these results are doubtful; see the notes after them.", "values": {"anisotropy_constant_MJ_per_m3": 0.0072, "anisotropy_energy_meV_per_magnetic_atom": 0.0061, "easy_axis": "b", "hard_axis": "[1 0 0.17]", "direction_is_clear_of_the_known_error": false, "spin_magnetisation_T": 0.26, "orbital_moments_μB": {"spins along b": {"Se1": 0.004, "Se2": 0.002, "Se3": 0.002}, "spins along [−0.10 0 1]": {"Se1": 0.004, "Se2": 0.003, "Se3": 0.001}}}, "structure": {"cell": {"a": 6.847, "b": 3.754, "c": 10.788, "beta": 101.73}, "sites": [["Na", "2e", 0.0431, 0.25, 0.1613], ["Cr", "2e", 0.5457, 0.25, 0.1506], ["Ge", "2e", 0.3796, 0.25, 0.5568], ["Se", "2e", 0.2804, 0.25, 0.9468], ["Se", "2e", 0.6351, 0.25, 0.7568], ["Se", "2e", 0.8079, 0.25, 0.3603]], "relaxed_in": "r²SCAN+rVV10", "starting_structure": "a calculated one from the Alexandria database"}, "ground_state": {"method": "r²SCAN+rVV10", "program": "dft", "energy_above_hull_meV_per_atom": 17, "magnetic_order": "ferromagnetic", "kind_of_order_is_decided_in_this_method": false}, "notes_on_the_results": {"notes": ["Spin–orbit coupling is added to the collinear state by second variation. In r²SCAN the spin moments within atomic spheres are Cr 2.92, Se1 −0.09, Se2 −0.06, Se3 −0.04 μB. Without spin–orbit coupling, and on a rough k-mesh, the gap is about 1.0 eV.", "The easiest direction comes out as b. Spins along [−0.10 0 1] cost 0.0061 meV per magnetic atom more, and along [1 0 0.17], the hardest, 0.0513. The barrier between the first two is K = 0.0072 MJ/m³, to within about 0.0005 from the k-points and their smearing. K is less than semilocal functionals usually miss by in an insulator, so which direction is easier isn't settled.", "In meV per magnetic atom, the energy along [−0.10 0 1] less that along b is made of −0.0121 from spin–orbit coupling in second variation and +0.0182 from the dipolar fields between the atoms (without a sample's shape). Half the change in each element's spin–orbit energy is Na +0.0000, Cr −0.0246, Ge −0.0035, Se +0.0164. That splits what two elements cause together equally between them, and would add up to the first part if second order were exact.", "Orbital moments are means over a site's atoms, projected on orthogonalised (Löwdin) atomic orbitals, in second variation, and positive where parallel to the atom's spin.", "The anisotropy field 2|K|/M would be 0.070 T and the hardness 0.37, but no field, magnetic hardness or energy product is given as a value, since K's sign isn't settled.", "The dipolar part is summed over the spin density of the run without spin–orbit coupling. It leaves out each atom's field on itself, taking an atom to be all the points that lie nearest to it. With touching spheres as the atoms, it would be +0.0176 meV per magnetic atom, in place of +0.0182.", "In its projected form, r²SCAN sees the spin density only along the direction that is being tested, so a tilt of the spins away from that direction has no exchange field.", "The finest k-mesh has 560 points, with a smearing of 0.05 eV. The directions are compared by their free energies at that smearing. The PAW data and the cutoff, of 528 eV, are the defaults of the DFT code.", "The remaining notes are on the crystal's structure and ground state.", "The magnetic order is undecided, since the lowest states are too close to rank with confidence.", "The gap depends on the order: in r²SCAN+rVV10 and on the same k-points, another state, with opposed spins and no net moment, has a gap that is 0.15 eV wider."]}, "run_times": {"this_property": ["r²SCAN single point (12 atoms, 70 k-points, spin-polarised): 32 s on 4 vCPUs (Intel Xeon).", "NumPy and SciPy, dipolar sum over the spin density: 10 s on 4 vCPUs (Intel Xeon).", "r²SCAN single point with force-theorem magnetic anisotropy, continued from the converged state, 2 runs (12 atoms, 70 k-points, spin-polarised): 78 s and 5.2 min (560-point k-mesh for the non-self-consistent bands) on 4 vCPUs (Intel Xeon).", "Together these used 29 vCPU-minutes."]}}